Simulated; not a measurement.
{"molecule": "CuCl(PF3)", "what": "How chloro(trifluorophosphine)copper ionises, takes up an electron and breaks into ions, in the gas", "formula": "ClCuF3P", "ligands": {"PF3": "trifluorophosphine"}, "about": "Each species is calculated as one molecule in vacuum, in its lowest form found. Molecules are chosen to fill series, and some have never been made.", "series": ["The ions of MCl(PF3), in the gas", "The ions of Cu(PF3)X, in the gas", "The ions of CuClL (L neutral), in the gas", "Ions by the loss of Cl from MCl(PF3), in the gas", "Ions by the loss of X from Cu(PF3)X, in the gas", "Ions by the loss of Cl from CuClL (L neutral), in the gas", "Ions by the loss of PF3 from MCl(PF3), in the gas", "Ions by the loss of PF3 from Cu(PF3)X, in the gas", "Ions by the loss of L from CuClL (L neutral), in the gas"], "method": {"program": "PySCF 2.15.1, with density fitting. Our own code converges most of its orbitals, by direct minimisation, moves the atoms, and does some of its sums in a faster order.", "structures": "Relaxed in ωB97X-D3(BJ) and def2-TZVP (def2-SVP on C and H past 12 atoms), with core potentials beyond Kr, and with diffuse s and p functions for an anion. Differences of its forces gave the harmonic vibrations. Hirshfeld's charges and spins rest on spherical, spin-restricted Hartree–Fock atoms in their ground configurations, with fractional fillings.", "search": "A neutral's shapes, conformers and spins were searched with the learned potential OrbMol-v2, and then with DFT. Each ion was relaxed in its likely spins, first in def2-SVP, from the neutral's structure, from forms that the potential proposed and, with up to 8 atoms, from stretched and bent ones. It's the lowest form that any start reached, even if its bonds changed. Other isomers weren't searched for, and may lie lower. For Cu(PF3), a low form with other bonds that the search had passed over was then tried in ωB97M-V. Whatever its spin, such a further form is given only if, with the shared terms, it's over 0.05 eV below the first in ωB97M-V, and below it in another functional too.", "energies": "Differences of single points on those structures, with all electrons and scalar relativity (X2C), in x2c-TZVPPall with diffuse s, p and d functions (on H, x2c-TZVPall with a diffuse s). Each electronic state is the lowest found in ωB97X-D3(BJ), and the other methods start from it. Open shells are unrestricted, and so is a singlet where that was found to lower it. The main method is ωB97M-V, whose VV10 term is added after convergence, and B2GP-PLYP is a double hybrid. Each species has the spin that is lowest in ωB97M-V, unless all three other functionals put another lower. PBE0, and r²SCAN more so, tend to spread a hole or an extra electron too widely, which makes such ions too stable. An anion counts only if it holds its electron, in ωB97M-V and at its own structure, since the energy of one that doesn't depends on the basis.", "CCSD(T)": "On BHandHLYP's determinant of the same state, in x2c-QZVPPall with diffuse s to f functions (on H, x2c-TZVPPall with diffuse s and p). The empty orbitals are cut to the natural ones with fillings over about 10⁻⁴, and MP2 adds the rest. The valence is correlated, with the outer core of groups 1 to 12 and the filled d shell of groups 13 and 14. It isn't extrapolated to a complete basis.", "shared_terms": "Every method's value includes the same spin–orbit shift, from two-component X2C with Boettger's screening, in a split-valence basis, with 30% exact and 70% non-collinear Slater exchange, whose spin part is scaled where a transition metal's spin would otherwise change. In tests that scaling itself lowered a state by up to 0.14 eV (2% of an ionisation energy), and which states had it isn't recorded. The shift can also miss much of a degenerate level's lowering, which matters most in small radicals of heavy metals. Adiabatic values and thresholds are for 0 K, with the same unscaled zero-point energies. Vertical ones have none. An affinity is positive where the anion lies below the neutral.", "neutrals_whose_search_was_refined_in_PBE0-D3(BJ)_in_dft": ["CuCl(PF3)", "CuCl", "PF3"]}, "checks_against_measurements": ["On 24 measured vertical ionisation energies of transition metals' compounds (d⁰ and d¹⁰ halides and oxides, metallocenes and two carbonyls), ωB97M-V is off by a mean of 0.22 eV (2.3%), which passes the limit of 5% that was set beforehand, as do its trends. It had no case like this one, so this counts as unchecked.", "On 23 measured adiabatic ionisation energies of transition metals' compounds (small oxides, carbonyls, Cp compounds and three monofluorides), ωB97M-V is off by a mean of 0.22 eV (2.9%), which passes the limit of 5% that was set beforehand, as do its trends. It had no case like this one, so this counts as unchecked.", "On 36 measured adiabatic electron affinities of transition metals' compounds (mostly oxides and carbonyls, with only two halides), ωB97M-V is off by a mean of 0.20 eV (9.8%), which passes the limit of 12% that was set beforehand, as do its trends. It had no case like this one, so this counts as unchecked.", "On 14 measured vertical detachment energies (two thirds of them of metal halides' closed-shell anions), ωB97M-V is off by a mean of 0.13 eV (2.7%), but that is too few to judge. It gave no value for 1 more. Its mean signed error is -2.0%, and its largest is 0.22 eV. Its differences between related molecules are 17% off, and 5 of the 5 that are clearly not zero have the right sign. The other methods' mean errors are PBE0-D3(BJ) 11.1% on 14, r²SCAN-D4 15.0% on 14, B2GP-PLYP-D3(BJ) 5.4% on 14, CCSD(T) 1.2% on 14.", "On 16 measured thresholds of dissociative ionisation (of halomethanes, three hydrides and three carbonyls), ωB97M-V is off by a mean of 0.25 eV (2.1%), which passes the limit of 3% that was set beforehand, as do its trends. It had no case like this one, so this counts as unchecked.", "Vertical affinities and the other thresholds have no check of their own."], "check_of_the_search": "120 of these molecules, of up to 25 atoms, were drawn at random and calculated again from other starts, with twice the search. Of 63 main-group ones, 59 kept their ionisation energies and adiabatic affinity within 0.05 eV (about 0.5% of an ionisation energy), and in 1 a value changed by over 0.2 eV or only one search found the ion. Of 57 with a transition metal, 54 kept their ionisation energies and adiabatic affinity within 0.05 eV (about 0.5% of an ionisation energy), and in none a value changed by over 0.2 eV or only one search found the ion.", "check_in_a_second_code": "Psi4 1.11 repeated ωB97M-V's single points for 56 small molecules drawn at random, from its own first guess and with no search for the electronic state. Of 99 adiabatic ionisation energies and affinities, 88 agree within 0.02 eV (about 0.2% of an ionisation energy, or 1% of an affinity), and 9 differ by over 0.1 eV. In 8 of those Psi4's total energies are the higher, as they would be if it stopped in a higher state. The median difference is 0.3 meV. ", "doubts": ["Some of these results are doubtful; see the notes after them."], "ionisation": {"vertical_ionisation_energy": {"eV": {"ωB97M-V": 10.09, "PBE0-D3(BJ)": 9.98, "r²SCAN-D4": 9.93, "B2GP-PLYP-D3(BJ)": 10.18, "CCSD(T)": 10.19}, "agreement": "They agree on its sign, and span 0.26 eV (3% of ωB97M-V's).", "of_which_eV": {"spin–orbit": -0.05}}, "adiabatic_ionisation_energy": {"eV": {"ωB97M-V": 9.91, "PBE0-D3(BJ)": 9.76, "r²SCAN-D4": 9.74, "B2GP-PLYP-D3(BJ)": 11.04, "CCSD(T)": 10.24}, "agreement": "They agree on its sign, and span 1.30 eV (13% of ωB97M-V's).", "of_which_eV": {"zero-point": 0.0, "spin–orbit": -0.03}}, "the_ion's_relaxation_from_the_neutral's_structure_in_ωB97M-V_eV": -0.19, "the_orbital_that_is_emptied_in_ωB97M-V": {"percent_on": {"Cl 3p": 77, "Cu 3d": 19}, "rms_radius_Å": 1.5, "without_that_electron_it_is_a": "doublet"}}, "attachment": {"vertical_electron_affinity": {"eV": {"ωB97M-V": 0.16, "PBE0-D3(BJ)": 0.3, "r²SCAN-D4": 0.31, "B2GP-PLYP-D3(BJ)": 0.15, "CCSD(T)": 0.2}, "agreement": "They agree on its sign, and span 0.16 eV (100% of ωB97M-V's).", "of_which_eV": {"spin–orbit": 0.02}}, "adiabatic_electron_affinity": {"eV": {"ωB97M-V": 0.96, "PBE0-D3(BJ)": 1.09, "r²SCAN-D4": 1.07, "B2GP-PLYP-D3(BJ)": 0.89, "CCSD(T)": 0.83}, "agreement": "They agree on its sign, and span 0.26 eV (27% of ωB97M-V's).", "of_which_eV": {"zero-point": 0.07, "spin–orbit": 0.0}}, "anion's_vertical_detachment_energy": {"eV": {"ωB97M-V": 3.66, "PBE0-D3(BJ)": 3.77, "r²SCAN-D4": 3.6, "B2GP-PLYP-D3(BJ)": 3.72, "CCSD(T)": 3.72}, "agreement": "They agree on its sign, and span 0.17 eV (5% of ωB97M-V's).", "of_which_eV": {"spin–orbit": 0.0}}, "the_ion's_relaxation_from_the_neutral's_structure_in_ωB97M-V_eV": -0.75, "the_extra_electron's_orbital_in_the_relaxed_anion_in_ωB97M-V": {"percent_on": {"P 3p": 62, "F 2p": 22, "P 3s": 5}, "rms_radius_Å": 1.7, "without_that_electron_it_is_a": "singlet"}}, "breaking": {"a_threshold_is": "The least energy that an electron has to bring, for two parts at rest in their lowest forms. An ion can appear later than that, since no barrier or rate of breaking is calculated, and attachment happens only at the molecule's resonances, which aren't calculated either. A negative threshold means that the step gives out energy. To break a bond into neutrals or an ion pair, an electron usually has to excite the molecule first, which can take several eV more than the energy given. Only the breaks that are listed were calculated, and another, such as one within a ligand or the loss of H2 or HX, may need less.", "breaks": [{"parts": [{"species": "Cu(PF3)", "name": "(trifluorophosphine)copper", "spins": {"Cu(PF3)": "doublet", "Cu(PF3)⁺": "singlet", "Cu(PF3)⁻": "singlet"}, "in_ωB97M-V_eV": {"adiabatic ionisation energy": 6.35, "adiabatic electron affinity": 1.29}}, {"species": "Cl", "name": "chlorine atom", "spins": {"Cl": "doublet", "Cl⁺": "triplet", "Cl⁻": "singlet"}, "in_ωB97M-V_eV": {"adiabatic ionisation energy": 12.99, "adiabatic electron affinity": 3.59}}], "thresholds": [{"bond dissociation energy at 0 K": "CuCl(PF3) → Cu(PF3) + Cl", "eV": {"ωB97M-V": 4.99, "PBE0-D3(BJ)": 4.9, "r²SCAN-D4": 5.06, "B2GP-PLYP-D3(BJ)": 5.03, "CCSD(T)": 5.12}, "agreement": "They agree on its sign, and span 0.22 eV (4% of ωB97M-V's).", "of_which_eV": {"zero-point": -0.07, "spin–orbit": -0.04}}, {"dissociative ionisation": "e⁻ + CuCl(PF3) → Cu(PF3)⁺ + Cl + 2 e⁻", "eV": {"ωB97M-V": 11.34, "PBE0-D3(BJ)": 11.4, "r²SCAN-D4": 11.8, "B2GP-PLYP-D3(BJ)": 11.47, "CCSD(T)": 11.5}, "agreement": "They agree on its sign, and span 0.46 eV (4% of ωB97M-V's).", "of_which_eV": {"zero-point": -0.03, "spin–orbit": -0.04}, "dissociation_energy_of_CuCl(PF3)⁺_into_these_in_ωB97M-V_eV": 1.43}, {"dissociative ionisation": "e⁻ + CuCl(PF3) → Cu(PF3) + Cl⁺ + 2 e⁻", "eV": {"ωB97M-V": 17.98, "PBE0-D3(BJ)": 17.88, "r²SCAN-D4": 18.09, "B2GP-PLYP-D3(BJ)": 17.92, "CCSD(T)": 18.03}, "agreement": "They agree on its sign, and span 0.21 eV (1% of ωB97M-V's).", "of_which_eV": {"zero-point": -0.07, "spin–orbit": -0.01}, "dissociation_energy_of_CuCl(PF3)⁺_into_these_in_ωB97M-V_eV": 8.07}, {"dissociative attachment": "e⁻ + CuCl(PF3) → Cu(PF3)⁻ + Cl", "eV": {"ωB97M-V": 3.7, "PBE0-D3(BJ)": 3.54, "r²SCAN-D4": 3.66, "B2GP-PLYP-D3(BJ)": 3.73, "CCSD(T)": 3.71}, "agreement": "They agree on its sign, and span 0.19 eV (5% of ωB97M-V's).", "of_which_eV": {"zero-point": -0.1, "spin–orbit": -0.04}, "dissociation_energy_of_CuCl(PF3)⁻_into_these_in_ωB97M-V_eV": 4.66}, {"dissociative attachment": "e⁻ + CuCl(PF3) → Cu(PF3) + Cl⁻", "eV": {"ωB97M-V": 1.41, "PBE0-D3(BJ)": 1.38, "r²SCAN-D4": 1.49, "B2GP-PLYP-D3(BJ)": 1.52, "CCSD(T)": 1.6}, "agreement": "They agree on its sign, and span 0.22 eV (16% of ωB97M-V's).", "of_which_eV": {"zero-point": -0.07, "spin–orbit": 0.0}, "dissociation_energy_of_CuCl(PF3)⁻_into_these_in_ωB97M-V_eV": 2.36}, {"ion pair": "e⁻ + CuCl(PF3) → Cu(PF3)⁺ + Cl⁻ + e⁻", "eV": {"ωB97M-V": 7.76, "PBE0-D3(BJ)": 7.88, "r²SCAN-D4": 8.23, "B2GP-PLYP-D3(BJ)": 7.96, "CCSD(T)": 7.98}, "agreement": "They agree on its sign, and span 0.47 eV (6% of ωB97M-V's).", "of_which_eV": {"zero-point": -0.03, "spin–orbit": 0.0}}]}, {"parts": [{"species": "CuCl", "name": "copper monochloride", "spins": {"CuCl": "singlet", "CuCl⁺": "doublet", "CuCl⁻": "doublet"}, "in_ωB97M-V_eV": {"adiabatic ionisation energy": 10.04, "adiabatic electron affinity": 1.28}}, {"species": "PF3", "name": "phosphorus trifluoride", "spins": {"PF3": "singlet", "PF3⁺": "doublet", "PF3⁻": "doublet"}, "in_ωB97M-V_eV": {"adiabatic ionisation energy": 11.4, "adiabatic electron affinity": -0.36}}], "thresholds": [{"bond dissociation energy at 0 K": "CuCl(PF3) → CuCl + PF3", "eV": {"ωB97M-V": 1.45, "PBE0-D3(BJ)": 1.61, "r²SCAN-D4": 1.98, "B2GP-PLYP-D3(BJ)": 1.73, "CCSD(T)": 1.74}, "agreement": "They agree on its sign, and span 0.53 eV (37% of ωB97M-V's).", "of_which_eV": {"zero-point": -0.06, "spin–orbit": 0.0}}, {"dissociative ionisation": "e⁻ + CuCl(PF3) → CuCl⁺ + PF3 + 2 e⁻", "eV": {"ωB97M-V": 11.5, "PBE0-D3(BJ)": 11.56, "r²SCAN-D4": 11.81, "B2GP-PLYP-D3(BJ)": 11.85, "CCSD(T)": 11.88}, "agreement": "They agree on its sign, and span 0.38 eV (3% of ωB97M-V's).", "of_which_eV": {"zero-point": -0.07, "spin–orbit": -0.05}, "dissociation_energy_of_CuCl(PF3)⁺_into_these_in_ωB97M-V_eV": 1.58}, {"dissociative ionisation": "e⁻ + CuCl(PF3) → CuCl + PF3⁺ + 2 e⁻", "eV": {"ωB97M-V": 12.85, "PBE0-D3(BJ)": 12.8, "r²SCAN-D4": 13.0, "B2GP-PLYP-D3(BJ)": 12.98, "CCSD(T)": 13.08}, "agreement": "They agree on its sign, and span 0.28 eV (2% of ωB97M-V's).", "of_which_eV": {"zero-point": -0.03, "spin–orbit": 0.0}, "dissociation_energy_of_CuCl(PF3)⁺_into_these_in_ωB97M-V_eV": 2.94}, {"dissociative attachment": "e⁻ + CuCl(PF3) → CuCl⁻ + PF3", "eV": {"ωB97M-V": 0.17, "PBE0-D3(BJ)": 0.22, "r²SCAN-D4": 0.42, "B2GP-PLYP-D3(BJ)": 0.4, "CCSD(T)": 0.41}, "agreement": "They agree on its sign, and span 0.25 eV (147% of ωB97M-V's).", "of_which_eV": {"zero-point": -0.07, "spin–orbit": 0.0}, "dissociation_energy_of_CuCl(PF3)⁻_into_these_in_ωB97M-V_eV": 1.13}, {"dissociative attachment": "e⁻ + CuCl(PF3) → CuCl + PF3⁻", "eV": {"ωB97M-V": 1.81, "PBE0-D3(BJ)": 1.82, "r²SCAN-D4": 2.15, "B2GP-PLYP-D3(BJ)": 2.07, "CCSD(T)": 2.19}, "agreement": "They agree on its sign, and span 0.38 eV (21% of ωB97M-V's).", "of_which_eV": {"zero-point": -0.14, "spin–orbit": 0.0}, "dissociation_energy_of_CuCl(PF3)⁻_into_these_in_ωB97M-V_eV": 2.77}, {"ion pair": "e⁻ + CuCl(PF3) → CuCl⁻ + PF3⁺ + e⁻", "eV": {"ωB97M-V": 11.57, "PBE0-D3(BJ)": 11.4, "r²SCAN-D4": 11.44, "B2GP-PLYP-D3(BJ)": 11.65, "CCSD(T)": 11.75}, "agreement": "They agree on its sign, and span 0.35 eV (3% of ωB97M-V's).", "of_which_eV": {"zero-point": -0.04, "spin–orbit": 0.0}}]}], "notes": ["In ωB97M-V the lowest dissociative ionisation here is e⁻ + CuCl(PF3) → Cu(PF3)⁺ + Cl + 2 e⁻, at 11.34 eV. It's the lowest in the other methods too.", "In ωB97M-V the lowest dissociative attachment here is e⁻ + CuCl(PF3) → CuCl⁻ + PF3, at 0.17 eV. It's the lowest in the other methods too."]}, "structures": [{"species": "CuCl(PF3)", "spin": "singlet", "in_ωB97X-D3(BJ)": {"parts": [{"part": "Cu", "count": 1, "Hirshfeld_charge_e": 0.3}, {"part": "Cl", "count": 1, "distances_Å": {"Cu–Cl": 2.087}, "Hirshfeld_charge_e": -0.43}, {"part": "PF3", "count": 1, "distances_Å": {"Cu–P": 2.129}, "Hirshfeld_charge_e": 0.13}], "angles_degrees": {"Cl–Cu–P": [180]}, "zero_point_energy_eV": 0.323, "harmonic_wavenumbers_cm⁻¹": "59 62 182 184 222 364 366 426 524 937 945 946", "atoms_Å": "Cu 0.000 0.000 0.000; Cl -1.930 -0.106 0.787; F 3.104 -0.613 -0.027; P 1.969 0.103 -0.802; F 2.205 -0.479 -2.219; F 2.607 1.504 -0.980"}}, {"species": "CuCl(PF3)⁺", "spin": "doublet", "⟨S²⟩_in_ωB97M-V": 0.76, "starts_relaxed": {"by the learned potential": 22, "by DFT": 6}, "in_ωB97X-D3(BJ)": {"parts": [{"part": "Cu", "count": 1, "Hirshfeld_charge_e": 0.56, "Hirshfeld_spin": 0.31}, {"part": "Cl", "count": 1, "distances_Å": {"Cu–Cl": 2.081}, "Hirshfeld_charge_e": 0.09, "Hirshfeld_spin": 0.67}, {"part": "PF3", "count": 1, "distances_Å": {"Cu–P": 2.278}, "Hirshfeld_charge_e": 0.35, "Hirshfeld_spin": 0.01}], "angles_degrees": {"Cl–Cu–P": [154]}, "zero_point_energy_eV": 0.319, "harmonic_wavenumbers_cm⁻¹": "10 43 148 150 198 358 359 367 511 960 1020 1022", "atoms_Å": "Cu 0.000 0.000 0.000; Cl -2.061 0.186 0.215; F 3.196 -0.375 -0.468; P 1.968 0.262 -1.117; F 1.979 -0.317 -2.531; F 2.397 1.713 -1.328"}}, {"species": "CuCl(PF3)⁻", "spin": "doublet", "⟨S²⟩_in_ωB97M-V": 0.75, "starts_relaxed": {"by the learned potential": 18, "by DFT": 5}, "in_ωB97X-D3(BJ)": {"parts": [{"part": "Cu", "count": 1, "Hirshfeld_charge_e": 0.17, "Hirshfeld_spin": 0.08}, {"part": "Cl", "count": 1, "distances_Å": {"Cu–Cl": 2.147}, "Hirshfeld_charge_e": -0.53, "Hirshfeld_spin": 0.01}, {"part": "PF3", "count": 1, "distances_Å": {"Cu–P": 2.21}, "Hirshfeld_charge_e": -0.64, "Hirshfeld_spin": 0.91}], "angles_degrees": {"Cl–Cu–P": [178]}, "zero_point_energy_eV": 0.25, "harmonic_wavenumbers_cm⁻¹": "64 71 130 154 183 315 338 398 428 516 629 800", "atoms_Å": "Cu 0.000 0.000 0.000; Cl -2.000 -0.124 0.771; F 2.213 -1.441 -1.474; P 2.083 0.090 -0.733; F 2.266 0.762 -2.189; F 2.596 1.562 -0.039"}}], "notes_on_the_results": {"doubts": ["ωB97M-V is 0.38 eV from CCSD(T) for e⁻ + CuCl(PF3) → CuCl⁺ + PF3 + 2 e⁻ (and over 0.35 eV for 1 more threshold), so the main value is unsure.", "The double hybrid lies 1.13 eV outside the other functionals' range for the adiabatic ionisation energy. Either side may be wrong, as where one determinant describes a species badly.", "In B2GP-PLYP-D3(BJ), CuCl(PF3)⁺ slid away from the electronic state that it started in.", "In B2GP-PLYP-D3(BJ) the adiabatic ionisation energy is above the vertical one, by up to 0.85 eV in electronic energy, which a method's own lowest structures and states couldn't give. These are single points on ωB97X-D3(BJ)'s, so at least one of the two values is poor there."]}, "run_times": ["ωB97X-D3(BJ) relaxations of a neutral species, with its vibrations, and its single points in four functionals and with spin–orbit coupling, and its ions at that structure, its Hartree–Fock orbitals and its dipole in small fields, in PySCF, 5 runs (1 to 6 atoms): 20 to 670 s each on 4 vCPUs (AMD EPYC).", "CCSD(T) in a quadruple-zeta basis, in PySCF, 6 runs (6 atoms): 314 to 8,156 s each on 32 vCPUs (AMD EPYC, Intel Xeon).", "search over the ions' shapes, conformers and spins, with the learned potential OrbMol-v2, 3 runs (4 to 6 atoms): 19 to 30 s each on 4 vCPUs (AMD EPYC).", "ωB97X-D3(BJ) relaxations of a cation, with its vibrations, and its single points in four functionals and with spin–orbit coupling, in PySCF, 5 runs (1 to 6 atoms): 14 to 1,174 s each on 4 vCPUs (AMD EPYC).", "ωB97X-D3(BJ) relaxations of an anion, with its vibrations, and its single points in four functionals and with spin–orbit coupling, in PySCF, 5 runs (1 to 6 atoms): 13 to 1,141 s each on 4 vCPUs (AMD EPYC).", "search over shapes, conformers and spins, with the learned potential OrbMol-v2 (5 atoms): 18 s on 4 vCPUs (AMD EPYC).", "CCSD(T) in a quadruple-zeta basis, in PySCF, 6 runs (5 atoms): 153 to 1,768 s each on 16 vCPUs (AMD EPYC, Intel Xeon).", "ωB97X-D3(BJ) relaxations of a neutral species, with a single point in ωB97M-V, in PySCF (5 atoms): 43 s on 4 vCPUs (AMD EPYC).", "CCSD(T) in a quadruple-zeta basis, in PySCF, 3 runs (1 atoms): 6 to 10 s each on 4 vCPUs (AMD EPYC).", "CCSD(T) in a quadruple-zeta basis, in PySCF, 6 runs (2 to 4 atoms): 75 to 229 s each on 8 vCPUs (AMD EPYC)."]}